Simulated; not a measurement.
{"material": "amorphous SiO₂/largely crystalline HfO₂ with an oxide layer of 75% Sn and 25% Mo", "family": "dipole layers between amorphous silica and largely crystalline hafnia", "design": {"dopant": "Sn", "codopant": "Mo", "share": 25}, "added_cations_1e14_per_cm2": {"Mo": 1.81, "Sn": 5.44}, "method": "Learned potentials made this structure. NEP89 quenched the two films, and PET-MAD relaxed them, and then, with every mass set to 25 u, melted the middle of the stack at 5000 K, held it at 3200 K for 4.5 ps, cooled it to 1400 K in 9 ps and then to 100 K, and relaxed it. r²SCAN at 500 eV (PAW, Γ point, dipole correction) then relaxed it for up to 12 steps, towards 0.12 eV/Å. Atoms tagged 0 stayed where the potentials put them, and those tagged 2 moved as one body. The undoped stacks' and crystalline oxides' values were calculated beforehand in the DFT code, with the same PAW files. A threshold shift is the vacuum step of a blank, which is the same stack with a layer of HfO₂, less this stack's.", "check_against_measurements": "This method missed its check: for six elements, differences between mean shifts were 0.32 V off, where 0.25 was allowed and predicting no change gives 0.44. That supports a large change's direction, and not its size. The other quantities are unchecked. No measured shift was compared for Mo. No measured shift was compared for Sn.", "limits": "There is no silicon channel, gate metal or fixed charge, and the layer was put at the interface by hand. The potentials have no explicit long-range electrostatics. PET-MAD's energies favour large dipoles more than r²SCAN's do, so it probably exaggerates differences between layers. The slab's free faces can set its gap. The melt's height is fixed by an assumed volume for each oxide, which the added thickness mostly repeats.", "note": "This is one small glass. Its step scatters from glass to glass by 0.6 to 1.2 V, depending on the layer, so only the mean of many is a prediction. A state's shares are as the DFT code divides it among the atoms, and another division would give other shares.", "zero_of_the_shifts": "The blank only adds HfO₂ to HfO₂, which should shift nothing, yet its vacuum step lies 0.26 ± 0.05 V from that of the stack with no layer, for an unknown cause. So the zero of these shifts is unsure by about that much, and those from the blank were mostly more negative than the measured ones. This layer's mean shift is negative from the blank and positive from the stack with no layer, so the calculation doesn't show which way it moves a threshold.", "threshold_shift_of_all_cells_V": {"mean": -0.128, "standard_error": 0.074, "cells": 120, "mean_from_the_stack_with_no_layer": 0.146}, "left_out_of_the_mean_because": "the gap was under 0.2 eV", "r2SCAN": {"vacuum_step_hafnia_less_silica_eV": -1.324, "slab_gap_eV": 0.02, "highest_filled_state_shares": {"O": 0.95, "Si": 0.0, "Hf": 0.04, "Sn": 0.0, "Mo": 0.0}, "lowest_empty_state_shares": {"O": 0.96, "Si": 0.01, "Hf": 0.02, "Sn": 0.01, "Mo": 0.0}, "threshold_shift_V": -0.091, "largest_force_left_eV_per_angstrom": 0.114, "dopants": {"Mo": {"effective_coordination_number": 4.32, "oxygen_bond_angstrom": 1.83, "share_of_its_oxygens_on_Si": 0.2, "share_of_its_oxygens_on_Hf": 0.4}, "Sn": {"effective_coordination_number": 4.41, "oxygen_bond_angstrom": 2.032, "share_of_its_oxygens_on_Si": 0.27, "share_of_its_oxygens_on_Hf": 0.5}}, "Si_O_Si_bridges": 43, "oxygens_on_one_Si": 10, "O_O_bonds": 0}, "structure_from_the_learned_potentials": {"cell_angstrom": [10.5, 10.5, 30.0], "elements": "O O O O O Si Si O Si Si Si O Si Si O O O Si O Si Si O O Si Si Si O O O O O Si O O O O O O O O Si O O O Si O O O O O O O O Si O O O Si Si O Si Si Si O Si O Si O O O O O Hf O O O Hf O Hf O O O O O O O Hf O O O Hf Hf O O O O Hf O O O O O O Hf Hf O Hf O Hf O O Hf O O Hf Hf O O Hf O Hf O Hf O Hf O Hf O O Hf O Hf O O Hf O O O O O O O Hf Hf O Sn O O Mo O O O O O O Sn Sn O Sn O O O O O Sn Mo Sn O O O", "tags": "10101100000011110010110100110001001100111010000101011100101101001011011021122222121211221221222121211111111222211122211221121112221212122121121111111111111111111111111111", "positions_angstrom": [[0.401, 1.133, 15.137], [6.463, 9.793, 5.403], [9.827, 0.196, 12.802], [7.145, 3.904, 5.784], [8.028, 5.598, 12.487], [9.469, 0.781, 9.213], [5.062, 9.721, 6.241], [4.737, 3.018, 6.327], [2.286, 0.317, 6.321], [1.471, 7.931, 7.59], [6.609, 5.971, 8.676], [3.157, 4.156, 8.057], [6.5, 1.55, 14.638], [8.729, 4.203, 11.908], [1.154, 8.048, 9.165], [4.218, 5.694, 16.731], [5.326, 6.929, 8.302], [5.747, 4.28, 6.519], [10.139, 8.127, 11.453], [3.699, 2.698, 7.517], [0.68, 8.873, 10.458], [5.461, 4.871, 12.279], [3.79, 0.089, 5.685], [5.926, 3.295, 12.322], [8.681, 3.822, 6.352], [6.807, 9.943, 8.67], [10.43, 10.213, 9.961], [4.73, 9.571, 12.036], [4.597, 8.189, 6.131], [6.177, 4.528, 8.069], [0.676, 4.201, 8.696], [3.847, 2.055, 10.272], [8.748, 3.639, 7.972], [8.982, 10.395, 5.464], [9.906, 3.423, 12.659], [6.812, 5.876, 10.227], [1.889, 9.407, 7.032], [8.011, 6.479, 7.955], [9.812, 2.199, 9.878], [7.837, 0.58, 9.267], [2.173, 4.362, 9.342], [4.516, 2.015, 8.736], [4.99, 2.446, 11.331], [9.978, 0.842, 7.68], [9.97, 1.032, 6.064], [5.452, 10.163, 7.78], [8.366, 7.775, 5.641], [2.613, 3.121, 10.304], [2.732, 6.909, 7.337], [2.169, 8.902, 11.281], [0.962, 0.732, 5.456], [7.042, 7.129, 16.826], [3.179, 0.683, 10.791], [3.182, 10.1, 12.018], [9.45, 2.54, 5.705], [2.49, 1.681, 7.194], [5.869, 7.374, 12.06], [7.912, 9.303, 5.982], [6.159, 8.927, 11.589], [6.296, 9.099, 9.957], [9.066, 6.73, 6.696], [6.584, 5.961, 11.818], [4.341, 6.862, 6.992], [4.889, 5.607, 6.087], [7.931, 1.122, 17.274], [9.337, 5.275, 6.014], [9.747, 3.682, 9.243], [5.306, 0.489, 14.782], [0.046, 7.358, 7.026], [2.386, 5.727, 10.175], [9.282, 4.644, 10.437], [7.828, 9.237, 7.616], [9.585, 9.462, 23.057], [1.381, 7.8, 18.742], [0.449, 8.646, 13.888], [0.198, 0.712, 22.778], [6.917, 7.711, 24.148], [5.765, 2.461, 24.587], [4.326, 2.46, 23.068], [2.957, 9.453, 24.53], [9.454, 9.43, 20.929], [0.513, 5.962, 24.593], [4.517, 4.436, 19.111], [5.766, 5.965, 24.587], [6.944, 1.255, 18.586], [1.538, 5.797, 20.328], [6.917, 4.212, 24.153], [2.956, 5.956, 24.541], [8.977, 3.874, 15.088], [0.199, 4.21, 22.781], [9.582, 2.462, 23.06], [2.697, 7.589, 20.475], [2.92, 0.71, 22.582], [5.446, 4.21, 22.771], [2.957, 2.452, 24.546], [4.469, 2.697, 17.21], [9.584, 5.962, 23.056], [4.081, 2.493, 20.895], [0.514, 2.459, 24.597], [7.433, 3.217, 11.728], [8.09, 10.11, 16.805], [2.63, 8.208, 15.463], [9.384, 0.605, 19.009], [4.571, 0.63, 16.638], [0.008, 6.184, 18.939], [0.171, 9.144, 16.803], [0.229, 9.566, 19.064], [5.447, 7.708, 22.762], [4.328, 5.958, 23.067], [2.923, 7.698, 22.582], [8.204, 2.465, 24.525], [8.134, 7.888, 20.473], [10.047, 4.23, 18.635], [3.948, 6.013, 21.045], [1.665, 7.707, 24.167], [1.664, 4.207, 24.173], [8.173, 4.212, 22.568], [9.218, 8.038, 18.733], [5.896, 6.083, 17.962], [8.173, 0.716, 22.568], [6.914, 0.712, 24.151], [9.381, 6.288, 20.686], [2.722, 0.759, 20.416], [8.204, 9.462, 24.518], [2.902, 4.253, 20.458], [1.584, 2.494, 20.707], [7.983, 0.932, 20.488], [2.921, 4.199, 22.589], [0.514, 9.459, 24.594], [4.33, 9.458, 23.059], [6.84, 1.864, 16.218], [1.666, 0.708, 24.169], [1.628, 9.452, 20.601], [0.201, 7.712, 22.773], [5.445, 2.593, 19.302], [5.766, 9.462, 24.581], [8.205, 5.965, 24.52], [5.298, 9.47, 17.356], [8.175, 7.709, 22.566], [4.084, 9.313, 20.895], [6.412, 7.302, 19.528], [5.444, 0.712, 22.766], [0.113, 2.338, 19.233], [5.327, 9.192, 19.271], [9.124, 2.268, 17.327], [9.612, 2.194, 14.202], [1.397, 0.739, 18.837], [7.036, 4.452, 17.97], [9.406, 9.053, 13.045], [2.153, 3.384, 18.534], [5.846, 2.838, 13.853], [7.587, 9.293, 12.201], [9.57, 6.211, 17.003], [9.481, 2.308, 20.892], [1.822, 5.59, 17.548], [2.728, 7.282, 17.115], [8.778, 8.201, 16.594], [2.559, 10.42, 13.423], [8.79, 4.291, 16.975], [2.398, 3.597, 15.714], [3.939, 7.609, 18.748], [8.53, 8.482, 14.549], [7.894, 1.223, 13.935], [6.919, 9.654, 20.402], [1.467, 9.912, 15.194], [3.142, 4.058, 17.139], [2.778, 6.69, 11.886], [2.745, 0.291, 16.409], [6.701, 2.413, 20.764], [4.35, 0.735, 19.077]]}, "structure_after_r2SCAN": {"cell_angstrom": [10.5, 10.5, 30.0], "elements": "O O O O O Si Si O Si Si Si O Si Si O O O Si O Si Si O O Si Si Si O O O O O Si O O O O O O O O Si O O O Si O O O O O O O O Si O O O Si Si O Si Si Si O Si O Si O O O O O Hf O O O Hf O Hf O O O O O O O Hf O O O Hf Hf O O O O Hf O O O O O O Hf Hf O Hf O Hf O O Hf O O Hf Hf O O Hf O Hf O Hf O Hf O Hf O O Hf O Hf O O Hf O O O O O O O Hf Hf O Sn O O Mo O O O O O O Sn Sn O Sn O O O O O Sn Mo Sn O O O", "tags": "10101100000011110010110100110001001100111010000101011100101101001011011021122222121211221221222121211111111222211122211221121112221212122121121111111111111111111111111111", "positions_angstrom": [[0.469, 1.269, 15.034], [6.463, 9.793, 5.403], [9.758, 0.289, 12.735], [7.145, 3.904, 5.784], [7.952, 5.6, 12.492], [9.464, 0.795, 9.208], [5.062, 9.721, 6.241], [4.737, 3.018, 6.327], [2.286, 0.317, 6.321], [1.471, 7.931, 7.59], [6.609, 5.971, 8.676], [3.157, 4.156, 8.057], [6.472, 1.693, 14.582], [8.665, 4.244, 11.847], [1.157, 8.041, 9.173], [4.29, 5.881, 16.635], [5.326, 6.929, 8.302], [5.747, 4.28, 6.519], [10.085, 8.164, 11.438], [3.699, 2.698, 7.517], [0.667, 8.88, 10.446], [5.376, 4.892, 12.126], [3.79, 0.089, 5.685], [5.878, 3.331, 12.241], [8.681, 3.822, 6.352], [6.807, 9.943, 8.67], [10.433, 10.227, 9.952], [4.7, 9.593, 12.015], [4.597, 8.189, 6.131], [6.177, 4.528, 8.069], [0.676, 4.201, 8.696], [3.823, 2.035, 10.246], [8.748, 3.639, 7.972], [8.982, 10.395, 5.464], [9.859, 3.495, 12.612], [6.835, 5.933, 10.222], [1.889, 9.407, 7.032], [8.011, 6.479, 7.955], [9.802, 2.214, 9.886], [7.833, 0.581, 9.272], [2.171, 4.345, 9.333], [4.516, 2.015, 8.736], [4.937, 2.383, 11.359], [9.978, 0.842, 7.68], [9.97, 1.032, 6.064], [5.452, 10.163, 7.78], [8.366, 7.775, 5.641], [2.593, 3.1, 10.297], [2.732, 6.909, 7.337], [2.123, 8.904, 11.309], [0.962, 0.732, 5.456], [7.066, 7.253, 16.775], [3.152, 0.639, 10.682], [3.154, 10.108, 11.94], [9.45, 2.54, 5.705], [2.49, 1.681, 7.194], [5.831, 7.402, 12.061], [7.912, 9.303, 5.982], [6.125, 8.947, 11.573], [6.29, 9.093, 9.952], [9.066, 6.73, 6.696], [6.535, 5.993, 11.79], [4.341, 6.862, 6.992], [4.889, 5.607, 6.087], [8.001, 1.286, 17.18], [9.337, 5.275, 6.014], [9.744, 3.689, 9.235], [5.245, 0.674, 14.712], [0.046, 7.358, 7.026], [2.395, 5.704, 10.178], [9.259, 4.686, 10.402], [7.828, 9.237, 7.616], [9.749, 9.699, 22.932], [1.498, 8.047, 18.57], [0.42, 8.791, 13.836], [0.361, 0.95, 22.653], [7.08, 7.949, 24.023], [5.929, 2.699, 24.462], [4.489, 2.697, 22.943], [3.121, 9.691, 24.405], [9.609, 9.654, 20.778], [0.676, 6.2, 24.468], [4.604, 4.652, 18.98], [5.929, 6.203, 24.462], [7.071, 1.439, 18.514], [1.684, 6.038, 20.173], [7.081, 4.45, 24.028], [3.119, 6.194, 24.416], [8.941, 3.924, 15.025], [0.362, 4.448, 22.656], [9.746, 2.7, 22.935], [2.832, 7.81, 20.363], [3.084, 0.948, 22.457], [5.609, 4.447, 22.647], [3.12, 2.69, 24.421], [4.504, 2.896, 17.07], [9.747, 6.2, 22.931], [4.226, 2.716, 20.745], [0.677, 2.697, 24.472], [7.381, 3.247, 11.638], [8.236, 10.259, 16.745], [2.596, 8.272, 15.312], [9.513, 0.861, 18.876], [4.562, 0.8, 16.586], [0.127, 6.368, 18.798], [0.165, 9.356, 16.661], [0.344, 9.775, 19.0], [5.61, 7.946, 22.637], [4.492, 6.196, 22.942], [3.086, 7.935, 22.457], [8.368, 2.703, 24.4], [8.273, 8.085, 20.361], [10.107, 4.417, 18.508], [4.093, 6.244, 20.905], [1.829, 7.945, 24.042], [1.827, 4.444, 24.048], [8.337, 4.449, 22.443], [9.335, 8.219, 18.601], [5.928, 6.242, 17.948], [8.336, 0.954, 22.443], [7.078, 0.95, 24.026], [9.542, 6.506, 20.563], [2.886, 0.954, 20.308], [8.368, 9.7, 24.393], [3.028, 4.489, 20.354], [1.725, 2.716, 20.62], [8.12, 1.166, 20.382], [3.084, 4.437, 22.464], [0.678, 9.697, 24.47], [4.494, 9.696, 22.934], [6.844, 1.954, 16.165], [1.829, 0.945, 24.044], [1.767, 9.646, 20.497], [0.365, 7.95, 22.648], [5.595, 2.833, 19.158], [5.929, 9.699, 24.456], [8.369, 6.203, 24.395], [5.487, 9.7, 17.241], [8.339, 7.947, 22.441], [4.232, 9.558, 20.754], [6.539, 7.506, 19.451], [5.607, 0.949, 22.641], [0.294, 2.577, 19.137], [5.498, 9.402, 19.165], [9.196, 2.42, 17.151], [9.59, 2.236, 14.107], [1.528, 0.941, 18.769], [7.054, 4.563, 17.904], [9.365, 9.131, 12.974], [2.219, 3.608, 18.424], [5.87, 3.004, 13.815], [7.543, 9.344, 12.199], [9.608, 6.35, 16.875], [9.626, 2.547, 20.772], [1.886, 5.808, 17.43], [2.853, 7.472, 17.014], [8.795, 8.28, 16.49], [2.569, 10.556, 13.336], [8.807, 4.457, 16.892], [2.429, 3.831, 15.584], [4.089, 7.807, 18.612], [8.508, 8.524, 14.497], [7.86, 1.301, 13.904], [7.086, 9.87, 20.276], [1.524, 10.032, 15.044], [3.2, 4.261, 17.004], [2.822, 6.588, 11.904], [2.764, 0.29, 16.385], [6.833, 2.662, 20.648], [4.478, 0.951, 18.926]]}, "run_times": ["melt and quench of 2 cells with the learned potential PET-MAD, 64 runs (170 atoms): 3,435 to 5,877 s each on 4 vCPUs (AMD EPYC, Intel Xeon).", "r²SCAN relaxation, 128 runs (170 atoms): 149 to 1,060 s each on 16 vCPUs (AMD EPYC, Intel Xeon).", "HSE06 single point, 3 runs (170 atoms): 478 to 799 s each on 16 vCPUs (AMD EPYC, Intel Xeon)."]}